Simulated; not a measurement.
{"formula": "Zn3BeS4", "space_group": "I-42m", "property": "point defect", "of": {"defect": "Al on Be's site"}, "method": {"name": "r²SCAN supercell at one k-point, searched from several starting structures in PBEsol, corrected for its size, and set against HSE06's band edges", "program": "VASP 6.6.1, with our DFT code for the band edges and the permittivity, and pydefect 0.10.1 for the correction", "known_error": "Twenty donors' levels were 0.15 eV from measured ones on average, but the seven deeper than 0.1 eV were 0.4 off and the worst 1.4; formation energies were 0.5 eV off for Schottky and Frenkel pairs, nearly all in halides, and a like calculation of neutral oxygen vacancies was 0.8 eV off."}, "notes": ["Charges from +1 to −1 were calculated, in a supercell of 48 atoms whose images lie 9.8 Å apart. There, at one mean-value k-point, away from Γ, VASP relaxed nine defect structures with PBEsol, and then, with r²SCAN, the best at each charge that the defect held. A relaxation stops, often at its first step in the second functional, once it is predicted to gain under 4 meV more in the first or 8 meV in the second, and that gain is counted. One that runs out of steps may have up to 50 meV left. The size correction (after Kumagai and Oba) uses a static permittivity of 8.2 to 8.3 by axis.", "The remaining notes are on the crystal's structure and ground state.", "The gap in r²SCAN is typically 20 to 30% too narrow, by our tests."], "caution": "Some of these results are doubtful; see the notes after them.", "structure": {"cell": {"a": 5.262, "c": 10.485}, "sites": [["Zn", "2a", 0, 0, 0], ["Zn", "4d", 0, 0.5, 0.25], ["Be", "2b", 0, 0, 0.5], ["S", "8i", 0.2329, 0.2329, 0.382]], "relaxed_in": "r²SCAN", "starting_structure": "a calculated one from the Alexandria database"}, "values": {"host_band_gap_eV": 4.0, "stable_charges": [1, -1], "further_charges_may_be_stable": true, "transition_levels": [{"charges": "+1/-1", "above_valence_band_eV": 3.68, "below_conduction_band_eV": 0.32}], "formation_energy_with_fermi_level_at_valence_band_top_eV": {"+1": -2.1, "-1": 5.25}, "formation_energy_with_fermi_level_in_mid_gap_eV": -0.1, "growth_for_these_energies": {"favours_the_defect": "most", "chemical_potentials_from_elements_at_0_K_eV": {"Al": -0.28, "Be": -0.48}, "in_equilibrium_with": ["the phases into which the crystal would decompose, in its place", "elemental Zn", "solid ZnS from the Materials Project", "solid ZnAl₂S₄ from the Materials Project"]}}, "ground_state": {"method": "r²SCAN", "program": "our DFT code", "energy_above_hull_meV_per_atom": 12, "magnetic_order": "none"}, "notes_on_the_results": {"notes": ["Aligned by the mean electrostatic potential, HSE06's valence-band top lies 0.46 eV below r²SCAN's, and its conduction-band bottom 0.16 eV above r²SCAN's, whose gap is 3.38 eV with the supercell's settings. Unless it is said below, a deep level stays put while those edges move, so its depth changes by that edge's shift.", "The level (+1/−1) is where those two charges cross, but the charge 0 may be stable between them, since the search for a trapped electron found only one that has at most a quarter of its orbital on any one atom, and whose depth this method can't give. The charge of −1 may not be stable at all, since the state at a charge of 0 may lie lower.", "At a charge of +1, it has 4 S at 2.24 Å, where Be had 4 S at 2.13 Å. At a charge of −1, it has 4 S at 2.29 to 2.51 Å and 1 Zn at 2.46 Å, where Be had 4 S at 2.13 Å, and lies 0.5 Å off the site, and one Zn atom has moved 1.1 Å towards the defect's site.", "These energies put the crystal 12 meV per atom above its competing phases of other formulas, which is within the functional's error, so it is taken as level with them, which narrows the chemical potentials' range or fixes them.", "These further numbers aren't settled. A state at a charge of 0 isn't counted, since a carrier might trap itself more deeply. If it is counted, then by r²SCAN's own states, at +1, 0 and −1, the metastable (+1/0) lies 0.02 eV below the conduction-band bottom. At a charge of 0 the search for a trapped electron found one that is bound by 0.12 eV, but only 20% of it lies on its leading atom. The distortion that traps the electron costs 1.13 eV, so that its light would peak at 2.75 eV.", "With the Fermi level less than 2.10 eV above the valence-band top its energy is below zero, so it would form until it had pushed the Fermi level back.", "Only the nearest neighbours are listed, so longer bonds may be left out. HSE06 often makes so wide a gap too narrow, by a few tenths of an eV or, in the widest, by over 2 eV, so levels may lie further from one edge or both than is given, and one just inside the true gap may be missed. The edges' error also passes into the formation energies of charged states, and of those with a shallow or localised carrier."]}, "run_times": {"this_property": ["Our DFT code, r²SCAN single point (8 atoms, 75 k-points): 5 s on 4 vCPUs (AMD EPYC).", "Our DFT code, HSE06 single point with band energies (8 atoms, 32 k-points, bands at 1 k-point): 16 s on 16 vCPUs (AMD EPYC).", "Our DFT code, r²SCAN single point with band energies (8 atoms, 147 k-points, bands at 4 k-points): 6 s on 4 vCPUs (AMD EPYC).", "Our DFT code, r²SCAN DFPT Γ-point phonons, permittivity and Born charges with their ground state (8 atoms, 75 k-points, further k-points of its own for the field's response): 39 s on 4 vCPUs (AMD EPYC).", "pydefect, finite-size charge corrections, 13 runs: 2 to 4 s each on 4 vCPUs (AMD EPYC), summing to 34 s.", "Its runs, timed or not, include those on the perfect crystal, and any on an element, but not those behind its hull of competing phases."]}}